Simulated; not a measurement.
{"material": "CuZn on ZnO(000-1)", "family": "contacts to zinc oxide and gallium oxide", "design": {"semiconductor": "ZnO", "face": "(000-1)", "contact": "CuZn"}, "name": "CuZn on ZnO(000-1)", "semiconductor": "ZnO", "semiconductor_face": "(000-1)", "contact": "CuZn", "contact_structure": "relaxed from COD 9008814", "contact_space_group": "Pm-3m", "spin": "none, so any magnetic order is left out", "terminating_element": null, "segregated_element": null, "method": "Periodic cells of alternating semiconductor and contact, each with two interfaces and its own orientation of the contact, which takes the strain. The learned potential PET-MAD chose each cell's endings and arrangement. Our DFT code then relaxed all but the semiconductor's middle in r²SCAN (PAW, 480 eV). A barrier joins r²SCAN's Fermi level to the bulk's HSE06 band edges through the electrostatic potential in that middle, with spin–orbit coupling in the valence edge. It is the named face's, and the interface energy is the mean of that face's and the opposite one's. The interface energy is against the bulk semiconductor and the strained contact, whose strain energy is the learned potential's, at the chemical potentials given, which are in the middle of any range that is left free, and against the pure element for any added atoms. That with no reservoir has each cell at the potentials that favour it least, of those that the two crystals allow. A relaxation has settled once its forces are under 0.12 eV/Å and the next step promises under 0.03 eV, or once they are under 0.35 eV/Å and two steps have gained under 0.03 eV.", "check_against_measurements": {"summary": "This method failed its comparison with measurements on such contacts. Against published electron barriers of 28 contacts on ZnO and β-Ga₂O₃, it was 0.57 eV off (root mean square), and 0.28 eV too low on average. The difference between two contacts was 0.75 eV off, which is worse than the 0.25 eV of predicting none, as it makes barriers vary with the metal far more than measured ones do. Compounds and interface energies are unchecked. That comparison came before the search was made to favour stoichiometric faces, and a rerun of most of its cases was still worse than predicting none. The calculated gaps of ZnO and β-Ga₂O₃ are only 2.50 and 4.19 eV, against a measured 3.35 (as quoted in Allen's thesis, University of Canterbury, 2008) and 4.88 (as quoted by Mock et al., Physical Review B 96, 245205, 2017), so hole barriers are probably too low. So these values are this method's, and aren't known to be a real contact's.", "properties": {}}, "notes": ["on this polar face the barrier is rough, as the potential's slope in the semiconductor's middle is followed in a straight line to the face", "every interface is clean and at 0 K; the search lets the outer 3 to 4 Å of each crystal mix, which for a reactive metal can take up most or all of the contact, as that may be only 11 Å thick", "the search is short and can miss the lowest arrangement, and the barriers have no image lowering or band bending", "the k-mesh is shifted to leave out the zone's centre, so states at a band's very edge aren't sampled; a negative barrier means that the Fermi level lies in the band, and its size is rough", "VASP supplied the band edges' small steps from the k-mesh to the true extrema, and the spin–orbit shift", "in choosing the cells, any more or less O than a stoichiometric face has was priced at whichever end of the semiconductor's range of chemical potentials favours it least", "the search could add or remove outer atoms, so the element that meets the contact needn't be the one that usually ends this face"], "caution": "Some of these results are doubtful; see the notes after them.", "electron_barrier_eV": -0.16, "hole_barrier_eV": 2.66, "hse06_band_gap_eV": 2.5, "interface_energy_J_per_m2": 1.1, "interface_energy_with_no_reservoir_J_per_m2": 1.19, "values_are": "means over the cells", "cells_without_a_result": 0, "barrier_standard_error_eV": 0.14, "barrier_standard_error_is": "from the 0.27 eV by which such a contact's cells usually scatter", "chemical_potentials_against_the_elements_eV": {"Zn": -0.11, "O": -3.16, "Cu": -0.11}, "cells": [{"contact_face": "(100)", "contact_strains_percent": [-2.9, -3.9], "area_angstrom2": 63.6, "formula": "Cu32O63Zn103", "electron_barrier_eV": -0.13, "hole_barrier_eV": 2.63, "interface_energy_J_per_m2": 1.08, "rough_electron_barrier_at_the_opposite_face_eV": 0.19, "k_mesh": [6, 2, 1], "largest_force_eV_per_angstrom": 0.048, "relaxation_settled": true, "thickest_mixed_layer_angstrom": 0.0, "contact_atoms": 72, "contact_atoms_over_3.6_angstrom_from_the_semiconductors": 51, "structure_from_the_learned_potential": {"lattice_angstrom": [[4.858, 2.805, 0.0], [-8.097, 8.415, 0.0], [-3.663, 1.52, 38.215]], "species": ["Zn", "Zn", "Zn", "Zn", "Zn", "Zn", "Zn", "Zn", "Cu", "Cu", "Cu", "Cu", "Cu", "Cu", "Cu", "Cu", "Zn", "Zn", "Zn", "Zn", "Zn", "Zn", "Zn", "Zn", "Zn", "Zn", "Zn", "O", "O", "O", "O", "O", "Zn", "Zn", "O", "O", "Zn", "Zn", "Zn", "Zn", "Zn", "O", "O", "O", "O", "O", "O", "O", "Zn", "Zn", "Zn", "Zn", "Zn", "Zn", "Zn", "Zn", "Zn", "Zn", "Zn", "O", "O", "O", "O", "O", "O", "O", "Zn", "Zn", "Zn", "Zn", "Zn", "Zn", "Zn", "O", "O", "O", "O", "O", "O", "O", "Zn", "Zn", "Zn", "Zn", "Zn", "Zn", "Zn", "O", "O", "O", "O", "O", "O", "O", "Zn", "Zn", "Zn", "Zn", "Zn", "Zn", "Zn", "O", "O", "O", "O", "O", "O", "O", "Zn", "Zn", "Zn", "Zn", "Zn", "Zn", "Zn", "O", "O", "O", "O", "O", "O", "O", "Zn", "Zn", "Zn", "Zn", "Zn", "Zn", "Zn", "O", "O", "O", "O", "O", "O", "O", "Zn", "Zn", "Zn", "Zn", "Zn", "Zn", "Zn", "O", "O", "O", "O", "O", "O", "O", "Zn", "Zn", "Zn", "Zn", "Zn", "Zn", "Zn", "Zn", "Cu", "Cu", "Cu", "Cu", "Cu", "Cu", "Cu", "Cu", "Zn", "Zn", "Zn", "Zn", "Zn", "Zn", "Zn", "Zn", "Cu", "Cu", "Cu", "Cu", "Cu", "Cu", "Cu", "Cu", "Zn", "Zn", "Zn", "Zn", "Zn", "Zn", "Zn", "Zn", "Cu", "Cu", "Cu", "Cu", "Cu", "Cu", "Cu", "Cu"], "cartesian_positions_angstrom": [[1.014, 1.177, -16.111], [-1.775, 6.037, -16.099], [-4.289, 4.581, -16.081], [3.379, 2.55, -16.098], [-0.372, 3.632, -16.092], [1.95, 4.972, -16.068], [-5.689, 7.09, -16.13], [-3.245, 8.5, -16.134], [-0.924, 1.675, -14.622], [-2.332, 4.112, -14.609], [1.496, 3.058, -14.416], [0.076, 5.514, -14.376], [-3.756, 6.563, -14.629], [-7.611, 7.62, -14.606], [-1.338, 7.971, -14.505], [-5.177, 9.022, -14.549], [2.075, 5.016, -12.967], [-3.272, 8.481, -13.007], [-5.685, 7.107, -13.015], [-0.487, 3.542, -12.944], [3.477, 2.536, -12.995], [-4.231, 4.696, -12.984], [-1.914, 6.031, -12.966], [0.955, 1.087, -12.986], [-1.636, 2.802, -10.726], [-4.853, 8.429, -10.815], [-1.599, 8.429, -10.83], [3.24, 3.738, -10.072], [-3.247, 3.748, -10.065], [1.619, 0.958, -10.143], [-1.602, 6.55, -10.155], [0.017, 3.762, -10.17], [1.654, 2.833, -10.864], [0.04, 5.642, -10.873], [-4.865, 6.563, -10.092], [-3.23, 9.349, -10.111], [-8.103, 8.412, -10.778], [-3.256, 5.614, -10.752], [-4.862, 6.556, -8.1], [-3.233, 9.349, -8.113], [0.01, 3.751, -8.146], [0.013, 0.002, -7.516], [-3.23, 5.627, -7.519], [1.611, 2.811, -7.517], [-0.006, 5.608, -7.516], [-1.605, 2.817, -7.521], [-1.616, 8.41, -7.517], [-4.861, 8.43, -7.515], [3.24, 3.738, -8.088], [-3.244, 3.745, -8.081], [-1.609, 6.55, -8.137], [1.621, 0.947, -8.131], [-4.86, 8.42, -5.524], [-3.237, 5.616, -5.525], [-1.619, 8.415, -5.524], [-1.616, 2.809, -5.527], [-0.002, 5.61, -5.524], [0.003, 0.002, -5.523], [1.616, 2.807, -5.523], [1.62, 0.94, -4.912], [-4.858, 6.55, -4.914], [-3.237, 9.351, -4.914], [-3.239, 3.744, -4.918], [-1.617, 6.547, -4.911], [3.238, 3.743, -4.917], [0.001, 3.745, -4.912], [1.619, 0.935, -2.929], [-4.858, 6.545, -2.929], [-3.239, 9.35, -2.929], [-3.239, 3.74, -2.929], [-1.619, 6.545, -2.929], [3.239, 3.74, -2.929], [0.0, 3.74, -2.929], [-4.858, 8.415, -2.296], [-3.239, 5.61, -2.296], [-1.619, 8.415, -2.296], [-1.619, 2.805, -2.296], [0.0, 5.61, -2.296], [0.0, 0.0, -2.296], [1.619, 2.805, -2.296], [-4.858, 8.415, -0.316], [-3.239, 5.61, -0.316], [-1.619, 8.415, -0.316], [-1.619, 2.805, -0.316], [0.0, 5.61, -0.316], [0.0, 0.0, -0.316], [1.619, 2.805, -0.316], [1.619, 0.935, 0.316], [-4.858, 6.545, 0.316], [-3.239, 9.35, 0.316], [-3.239, 3.74, 0.316], [-1.619, 6.545, 0.316], [3.239, 3.74, 0.316], [0.0, 3.74, 0.316], [1.619, 0.935, 2.296], [-4.858, 6.545, 2.296], [-3.239, 9.35, 2.296], [-3.239, 3.74, 2.296], [-1.619, 6.545, 2.296], [3.239, 3.74, 2.296], [0.0, 3.74, 2.296], [-4.858, 8.415, 2.929], [-3.239, 5.61, 2.929], [-1.619, 8.415, 2.929], [-1.619, 2.805, 2.929], [0.0, 5.61, 2.929], [0.0, 0.0, 2.929], [1.619, 2.805, 2.929], [-4.858, 8.403, 4.895], [-3.239, 5.606, 4.895], [-1.616, 8.404, 4.9], [-1.626, 2.807, 4.895], [-0.005, 5.614, 4.9], [-0.001, -0.009, 4.894], [1.614, 2.804, 4.893], [1.62, 0.931, 5.528], [-4.856, 6.536, 5.558], [-3.238, 9.34, 5.538], [-3.243, 3.742, 5.558], [-1.627, 6.538, 5.566], [3.238, 3.739, 5.529], [-0.006, 3.742, 5.539], [1.623, 0.934, 7.482], [3.244, 3.735, 7.483], [-3.234, 9.33, 7.495], [-0.01, 3.745, 7.496], [-4.851, 6.528, 7.518], [-3.244, 3.745, 7.518], [-1.646, 6.523, 7.529], [-8.091, 8.403, 8.124], [1.617, 2.808, 8.125], [-1.616, 8.401, 8.159], [-0.005, 5.611, 8.159], [-4.863, 8.409, 8.153], [-1.623, 2.795, 8.153], [-3.255, 5.595, 8.244], [-8.056, 8.381, 10.069], [1.618, 2.843, 10.07], [-4.875, 8.444, 10.1], [-1.582, 8.399, 10.111], [0.014, 5.635, 10.111], [-1.595, 2.761, 10.101], [-3.264, 5.587, 10.218], [-3.222, 9.319, 10.733], [-0.011, 3.756, 10.734], [3.27, 3.678, 10.76], [1.59, 0.98, 10.761], [-1.617, 6.536, 10.78], [-4.901, 6.592, 10.873], [-3.213, 3.667, 10.875], [-3.118, 9.048, 12.674], [-0.195, 3.98, 12.674], [1.247, 1.47, 12.667], [3.529, 3.13, 12.666], [-1.643, 6.517, 12.747], [-5.424, 7.407, 12.728], [2.093, 5.608, 12.729], [-4.084, 5.11, 13.022], [1.675, 3.515, 14.222], [-7.446, 8.092, 14.23], [-4.983, 9.514, 14.223], [-0.722, 2.131, 14.22], [-3.53, 7.147, 14.309], [-1.261, 8.454, 14.322], [-2.043, 4.57, 14.316], [0.224, 5.884, 14.327], [-4.074, 5.12, 15.833], [3.601, 3.019, 15.854], [2.225, 5.417, 15.865], [1.184, 1.606, 15.851], [-5.515, 7.612, 15.861], [-1.664, 6.512, 15.904], [-0.198, 3.983, 15.925], [-3.116, 9.032, 15.923], [1.717, 3.504, 17.469], [0.293, 5.981, 17.368], [-1.14, 8.464, 17.372], [-7.431, 8.134, 17.44], [-0.733, 2.096, 17.475], [-2.164, 4.564, 17.405], [-3.597, 7.045, 17.418], [-5.022, 9.52, 17.464], [1.181, 1.596, 19.047], [-0.233, 4.085, 18.974], [-1.629, 6.524, 18.934], [-3.047, 8.972, 18.964], [3.62, 3.002, 19.045], [2.17, 5.474, 18.991], [-4.102, 5.097, 18.956], [-5.512, 7.546, 18.984], [1.662, 3.568, 20.569], [0.243, 6.017, 20.589], [-1.144, 8.414, 20.579], [-7.399, 8.039, 20.596], [-0.754, 2.159, 20.546], [-2.166, 4.616, 20.507], [-3.555, 7.028, 20.484], [-4.967, 9.461, 20.542]]}, "structure_relaxed_in_r2scan": {"lattice_angstrom": [[4.858, 2.805, 0.0], [-8.097, 8.415, 0.0], [-3.653, 1.519, 38.258]], "species": ["Zn", "Zn", "Zn", "Zn", "Zn", "Zn", "Zn", "Zn", "Cu", "Cu", "Cu", "Cu", "Cu", "Cu", "Cu", "Cu", "Zn", "Zn", "Zn", "Zn", "Zn", "Zn", "Zn", "Zn", "Zn", "Zn", "Zn", "O", "O", "O", "O", "O", "Zn", "Zn", "O", "O", "Zn", "Zn", "Zn", "Zn", "Zn", "O", "O", "O", "O", "O", "O", "O", "Zn", "Zn", "Zn", "Zn", "Zn", "Zn", "Zn", "Zn", "Zn", "Zn", "Zn", "O", "O", "O", "O", "O", "O", "O", "Zn", "Zn", "Zn", "Zn", "Zn", "Zn", "Zn", "O", "O", "O", "O", "O", "O", "O", "Zn", "Zn", "Zn", "Zn", "Zn", "Zn", "Zn", "O", "O", "O", "O", "O", "O", "O", "Zn", "Zn", "Zn", "Zn", "Zn", "Zn", "Zn", "O", "O", "O", "O", "O", "O", "O", "Zn", "Zn", "Zn", "Zn", "Zn", "Zn", "Zn", "O", "O", "O", "O", "O", "O", "O", "Zn", "Zn", "Zn", "Zn", "Zn", "Zn", "Zn", "O", "O", "O", "O", "O", "O", "O", "Zn", "Zn", "Zn", "Zn", "Zn", "Zn", "Zn", "O", "O", "O", "O", "O", "O", "O", "Zn", "Zn", "Zn", "Zn", "Zn", "Zn", "Zn", "Zn", "Cu", "Cu", "Cu", "Cu", "Cu", "Cu", "Cu", "Cu", "Zn", "Zn", "Zn", "Zn", "Zn", "Zn", "Zn", "Zn", "Cu", "Cu", "Cu", "Cu", "Cu", "Cu", "Cu", "Cu", "Zn", "Zn", "Zn", "Zn", "Zn", "Zn", "Zn", "Zn", "Cu", "Cu", "Cu", "Cu", "Cu", "Cu", "Cu", "Cu"], "cartesian_positions_angstrom": [[1.003, 1.178, -16.134], [-1.782, 6.035, -16.122], [-4.304, 4.58, -16.111], [3.368, 2.547, -16.119], [-0.377, 3.625, -16.122], [1.938, 4.964, -16.103], [-5.703, 7.091, -16.154], [-3.251, 8.496, -16.152], [-0.939, 1.673, -14.662], [-2.343, 4.105, -14.661], [1.484, 3.06, -14.43], [0.073, 5.509, -14.394], [-3.77, 6.56, -14.666], [-7.62, 7.618, -14.626], [-1.34, 7.971, -14.515], [-5.19, 9.021, -14.567], [2.076, 5.029, -12.982], [-3.283, 8.472, -13.022], [-5.685, 7.109, -13.025], [-0.516, 3.53, -12.979], [3.467, 2.55, -13.01], [-4.218, 4.694, -13.002], [-1.932, 6.008, -13.001], [0.931, 1.087, -13.013], [-1.626, 2.801, -10.757], [-4.833, 8.41, -10.826], [-1.605, 8.44, -10.838], [3.244, 3.744, -10.061], [-3.235, 3.74, -10.056], [1.645, 0.942, -10.131], [-1.595, 6.561, -10.144], [0.034, 3.756, -10.156], [1.667, 2.817, -10.849], [0.041, 5.64, -10.85], [-4.851, 6.544, -10.089], [-3.229, 9.361, -10.103], [-8.098, 8.424, -10.796], [-3.238, 5.602, -10.779], [-4.858, 6.551, -8.12], [-3.232, 9.35, -8.13], [0.012, 3.747, -8.161], [0.016, 0.001, -7.502], [-3.228, 5.625, -7.503], [1.614, 2.806, -7.504], [-0.005, 5.606, -7.504], [-1.601, 2.815, -7.503], [-1.616, 8.41, -7.504], [-4.858, 8.424, -7.504], [3.243, 3.739, -8.099], [-3.238, 3.744, -8.094], [-1.61, 6.55, -8.155], [1.626, 0.942, -8.148], [-4.858, 8.419, -5.53], [-3.235, 5.616, -5.529], [-1.618, 8.414, -5.53], [-1.613, 2.809, -5.528], [-0.002, 5.609, -5.53], [0.006, 0.001, -5.528], [1.617, 2.806, -5.53], [1.622, 0.938, -4.899], [-4.858, 6.548, -4.903], [-3.236, 9.35, -4.902], [-3.238, 3.742, -4.906], [-1.617, 6.546, -4.899], [3.24, 3.741, -4.905], [0.003, 3.743, -4.898], [1.619, 0.935, -2.929], [-4.858, 6.545, -2.929], [-3.239, 9.35, -2.929], [-3.239, 3.74, -2.929], [-1.619, 6.545, -2.929], [3.239, 3.74, -2.929], [0.0, 3.74, -2.929], [-4.858, 8.415, -2.296], [-3.239, 5.61, -2.296], [-1.619, 8.415, -2.296], [-1.619, 2.805, -2.296], [0.0, 5.61, -2.296], [0.0, 0.0, -2.296], [1.619, 2.805, -2.296], [-4.858, 8.415, -0.316], [-3.239, 5.61, -0.316], [-1.619, 8.415, -0.316], [-1.619, 2.805, -0.316], [0.0, 5.61, -0.316], [0.0, 0.0, -0.316], [1.619, 2.805, -0.316], [1.619, 0.935, 0.316], [-4.858, 6.545, 0.316], [-3.239, 9.35, 0.316], [-3.239, 3.74, 0.316], [-1.619, 6.545, 0.316], [3.239, 3.74, 0.316], [0.0, 3.74, 0.316], [1.619, 0.935, 2.296], [-4.858, 6.545, 2.296], [-3.239, 9.35, 2.296], [-3.239, 3.74, 2.296], [-1.619, 6.545, 2.296], [3.239, 3.74, 2.296], [0.0, 3.74, 2.296], [-4.858, 8.415, 2.929], [-3.239, 5.61, 2.929], [-1.619, 8.415, 2.929], [-1.619, 2.805, 2.929], [0.0, 5.61, 2.929], [0.0, 0.0, 2.929], [1.619, 2.805, 2.929], [-4.857, 8.403, 4.904], [-3.24, 5.607, 4.903], [-1.613, 8.404, 4.909], [-1.626, 2.808, 4.904], [-0.004, 5.616, 4.909], [0.0, -0.009, 4.901], [1.614, 2.806, 4.901], [1.621, 0.932, 5.516], [-4.855, 6.536, 5.551], [-3.236, 9.339, 5.526], [-3.242, 3.743, 5.551], [-1.628, 6.537, 5.557], [3.239, 3.739, 5.516], [-0.006, 3.743, 5.527], [1.622, 0.939, 7.485], [3.247, 3.734, 7.485], [-3.23, 9.327, 7.498], [-0.012, 3.752, 7.498], [-4.848, 6.531, 7.529], [-3.242, 3.749, 7.528], [-1.649, 6.524, 7.537], [-8.088, 8.4, 8.101], [1.615, 2.814, 8.101], [-1.614, 8.401, 8.146], [-0.006, 5.616, 8.145], [-4.864, 8.414, 8.133], [-1.62, 2.793, 8.135], [-3.255, 5.596, 8.242], [-8.047, 8.372, 10.061], [1.613, 2.861, 10.061], [-4.881, 8.46, 10.096], [-1.578, 8.398, 10.114], [0.012, 5.646, 10.113], [-1.587, 2.753, 10.098], [-3.269, 5.587, 10.239], [-3.219, 9.311, 10.712], [-0.019, 3.769, 10.709], [3.282, 3.663, 10.72], [1.58, 1.002, 10.717], [-1.62, 6.538, 10.777], [-4.908, 6.615, 10.834], [-3.2, 3.654, 10.838], [-3.123, 9.053, 12.67], [-0.187, 3.972, 12.668], [1.256, 1.454, 12.652], [3.518, 3.146, 12.653], [-1.641, 6.517, 12.758], [-5.414, 7.386, 12.736], [2.081, 5.624, 12.738], [-4.087, 5.105, 13.078], [1.672, 3.507, 14.218], [-7.452, 8.093, 14.224], [-4.988, 9.514, 14.215], [-0.716, 2.125, 14.213], [-3.528, 7.154, 14.32], [-1.276, 8.457, 14.337], [-2.029, 4.564, 14.325], [0.22, 5.868, 14.342], [-4.072, 5.115, 15.837], [3.601, 3.014, 15.848], [2.231, 5.409, 15.856], [1.184, 1.601, 15.851], [-5.52, 7.616, 15.856], [-1.667, 6.507, 15.913], [-0.195, 3.972, 15.932], [-3.127, 9.038, 15.927], [1.72, 3.502, 17.473], [0.3, 5.975, 17.368], [-1.141, 8.468, 17.366], [-7.434, 8.133, 17.449], [-0.734, 2.083, 17.481], [-2.165, 4.55, 17.409], [-3.606, 7.046, 17.417], [-5.028, 9.525, 17.475], [1.178, 1.595, 19.058], [-0.234, 4.078, 18.974], [-1.634, 6.52, 18.928], [-3.049, 8.963, 18.966], [3.618, 2.999, 19.058], [2.17, 5.47, 18.999], [-4.101, 5.097, 18.958], [-5.51, 7.542, 18.99], [1.657, 3.568, 20.584], [0.241, 6.012, 20.589], [-1.146, 8.411, 20.585], [-7.4, 8.034, 20.604], [-0.75, 2.158, 20.563], [-2.159, 4.61, 20.519], [-3.557, 7.024, 20.508], [-4.97, 9.458, 20.559]]}}, {"contact_face": "(110)", "contact_strains_percent": [-1.9, -3.9], "area_angstrom2": 45.4, "formula": "Cu25O45Zn72", "electron_barrier_eV": -0.24, "hole_barrier_eV": 2.74, "interface_energy_J_per_m2": 0.93, "rough_electron_barrier_at_the_opposite_face_eV": 0.46, "k_mesh": [6, 4, 1], "largest_force_eV_per_angstrom": 0.06, "relaxation_settled": true, "thickest_mixed_layer_angstrom": 0.0, "contact_atoms": 52, "contact_atoms_over_3.6_angstrom_from_the_semiconductors": 39, "structure_from_the_learned_potential": {"lattice_angstrom": [[4.858, 2.805, 0.0], [-6.478, 5.61, 0.0], [0.113, 0.434, 38.268]], "species": ["Zn", "Zn", "Zn", "Zn", "Cu", "Cu", "Cu", "Cu", "Cu", "Cu", "Cu", "Cu", "Zn", "Zn", "Zn", "Zn", "Zn", "Zn", "Zn", "Zn", "Zn", "O", "O", "O", "O", "O", "Zn", "Zn", "Zn", "Zn", "Zn", "O", "O", "O", "O", "O", "Zn", "Zn", "Zn", "Zn", "Zn", "O", "O", "O", "O", "O", "Zn", "Zn", "Zn", "Zn", "Zn", "O", "O", "O", "O", "O", "Zn", "Zn", "Zn", "Zn", "Zn", "O", "O", "O", "O", "O", "Zn", "Zn", "Zn", "Zn", "Zn", "O", "O", "O", "O", "O", "Zn", "Zn", "Zn", "Zn", "Zn", "O", "O", "O", "O", "O", "Zn", "Zn", "Zn", "Zn", "Zn", "O", "O", "O", "O", "O", "Zn", "Zn", "Zn", "Zn", "Zn", "O", "O", "O", "O", "O", "Cu", "Zn", "Zn", "Zn", "Zn", "Cu", "Cu", "Cu", "Cu", "Zn", "Zn", "Zn", "Cu", "Zn", "Cu", "Zn", "Cu", "Zn", "Cu", "Zn", "Cu", "Zn", "Cu", "Zn", "Cu", "Zn", "Cu", "Zn", "Cu", "Zn", "Cu", "Zn", "Cu", "Zn", "Cu", "Zn"], "cartesian_positions_angstrom": [[3.491, 2.548, -15.468], [-0.959, 4.636, -15.506], [1.119, 1.156, -15.455], [-3.341, 3.279, -15.493], [-0.741, 7.102, -15.115], [1.276, 3.632, -15.086], [-1.123, 2.18, -15.075], [-3.142, 5.72, -14.996], [0.257, 5.36, -13.401], [-0.132, 0.433, -13.372], [2.317, 1.867, -13.251], [-2.131, 3.965, -13.26], [2.485, 4.312, -12.955], [-4.422, 4.981, -12.972], [0.076, 2.894, -12.947], [-1.907, 6.435, -12.87], [0.014, 5.608, -10.87], [-0.002, 0.033, -10.858], [1.656, 2.787, -10.8], [-1.631, 2.86, -10.797], [-3.248, 5.611, -10.696], [-1.614, 6.56, -10.139], [0.02, 3.746, -10.131], [3.244, 3.774, -10.125], [1.61, 0.94, -10.087], [-3.254, 3.742, -10.088], [0.005, 3.749, -8.136], [3.243, 3.75, -8.132], [-1.612, 6.555, -8.131], [1.612, 0.945, -8.098], [-3.241, 3.737, -8.098], [-3.234, 5.619, -7.518], [-0.006, 5.613, -7.511], [1.623, 2.82, -7.517], [4.853, 2.809, -7.512], [-1.61, 2.813, -7.516], [-3.238, 5.614, -5.528], [-1.616, 2.808, -5.527], [-0.002, 5.611, -5.523], [-0.002, 0.002, -5.523], [1.62, 2.811, -5.527], [1.62, 0.94, -4.914], [-3.238, 3.744, -4.914], [-1.62, 6.548, -4.909], [3.239, 3.745, -4.909], [0.001, 3.744, -4.909], [1.619, 0.935, -2.929], [-3.239, 3.74, -2.929], [-1.619, 6.545, -2.929], [3.239, 3.74, -2.929], [0.0, 3.74, -2.929], [-3.239, 5.61, -2.296], [-1.619, 2.805, -2.296], [0.0, 5.61, -2.296], [0.0, 0.0, -2.296], [1.619, 2.805, -2.296], [-3.239, 5.61, -0.316], [-1.619, 2.805, -0.316], [0.0, 5.61, -0.316], [0.0, 0.0, -0.316], [1.619, 2.805, -0.316], [1.619, 0.935, 0.316], [-3.239, 3.74, 0.316], [-1.619, 6.545, 0.316], [3.239, 3.74, 0.316], [0.0, 3.74, 0.316], [1.619, 0.935, 2.296], [-3.239, 3.74, 2.296], [-1.619, 6.545, 2.296], [3.239, 3.74, 2.296], [0.0, 3.74, 2.296], [-3.239, 5.61, 2.929], [-1.619, 2.805, 2.929], [0.0, 5.61, 2.929], [0.0, 0.0, 2.929], [1.619, 2.805, 2.929], [-3.236, 5.608, 4.895], [-1.618, 2.804, 4.895], [-0.007, 5.604, 4.892], [0.0, -0.011, 4.898], [1.614, 2.8, 4.898], [1.621, 0.928, 5.541], [-3.244, 3.735, 5.537], [-1.619, 6.537, 5.564], [3.238, 3.738, 5.531], [-0.002, 3.741, 5.554], [-3.262, 3.726, 7.487], [3.236, 3.741, 7.487], [-4.848, 6.521, 7.501], [0.0, 3.751, 7.516], [-1.615, 6.524, 7.529], [1.621, 2.791, 8.126], [-1.629, 8.41, 8.138], [-1.631, 2.811, 8.144], [-3.234, 5.581, 8.18], [0.006, 5.608, 8.225], [1.632, 2.737, 10.07], [-1.674, 2.866, 10.08], [-0.026, 0.022, 10.085], [-3.221, 5.514, 10.135], [0.039, 5.63, 10.199], [3.202, 3.768, 10.71], [0.011, 3.704, 10.715], [-4.854, 6.497, 10.707], [-1.636, 6.555, 10.74], [-3.226, 3.708, 10.985], [-4.594, 5.971, 12.533], [2.915, 4.191, 12.543], [0.118, 3.453, 12.602], [-1.832, 6.839, 12.622], [-3.269, 3.773, 13.148], [-1.199, 2.673, 14.497], [1.458, 4.22, 14.493], [-3.146, 6.0, 14.528], [-5.296, 4.745, 14.525], [1.136, 1.71, 14.386], [-0.848, 5.121, 14.303], [3.702, 2.874, 14.47], [-2.121, 4.353, 16.275], [-2.238, 1.93, 16.722], [2.394, 2.28, 16.475], [-4.272, 5.447, 16.767], [0.472, 5.848, 16.262], [0.166, 3.392, 16.618], [0.002, 0.914, 16.473], [-1.818, 6.829, 16.62], [-3.022, 6.155, 18.894], [-3.258, 3.687, 18.475], [1.386, 4.033, 18.88], [1.204, 1.576, 18.566], [-5.5, 4.725, 18.914], [-0.819, 5.1, 18.403], [-1.008, 2.651, 18.872], [3.632, 2.997, 18.544], [2.415, 2.3, 20.633], [-4.238, 5.445, 21.03], [0.377, 5.792, 20.584], [0.189, 3.334, 21.02], [-0.008, 0.872, 20.657], [-1.854, 6.832, 21.043], [-2.018, 4.391, 20.55], [-2.243, 1.953, 21.008]]}, "structure_relaxed_in_r2scan": {"lattice_angstrom": [[4.858, 2.805, 0.0], [-6.478, 5.61, 0.0], [0.112, 0.448, 38.285]], "species": ["Zn", "Zn", "Zn", "Zn", "Cu", "Cu", "Cu", "Cu", "Cu", "Cu", "Cu", "Cu", "Zn", "Zn", "Zn", "Zn", "Zn", "Zn", "Zn", "Zn", "Zn", "O", "O", "O", "O", "O", "Zn", "Zn", "Zn", "Zn", "Zn", "O", "O", "O", "O", "O", "Zn", "Zn", "Zn", "Zn", "Zn", "O", "O", "O", "O", "O", "Zn", "Zn", "Zn", "Zn", "Zn", "O", "O", "O", "O", "O", "Zn", "Zn", "Zn", "Zn", "Zn", "O", "O", "O", "O", "O", "Zn", "Zn", "Zn", "Zn", "Zn", "O", "O", "O", "O", "O", "Zn", "Zn", "Zn", "Zn", "Zn", "O", "O", "O", "O", "O", "Zn", "Zn", "Zn", "Zn", "Zn", "O", "O", "O", "O", "O", "Zn", "Zn", "Zn", "Zn", "Zn", "O", "O", "O", "O", "O", "Cu", "Zn", "Zn", "Zn", "Zn", "Cu", "Cu", "Cu", "Cu", "Zn", "Zn", "Zn", "Cu", "Zn", "Cu", "Zn", "Cu", "Zn", "Cu", "Zn", "Cu", "Zn", "Cu", "Zn", "Cu", "Zn", "Cu", "Zn", "Cu", "Zn", "Cu", "Zn", "Cu", "Zn", "Cu", "Zn"], "cartesian_positions_angstrom": [[3.479, 2.534, -15.462], [-0.97, 4.626, -15.496], [1.117, 1.147, -15.446], [-3.346, 3.268, -15.489], [-0.747, 7.097, -15.126], [1.268, 3.623, -15.094], [-1.131, 2.169, -15.087], [-3.152, 5.705, -14.996], [0.247, 5.343, -13.4], [-0.145, 0.427, -13.372], [2.309, 1.848, -13.234], [-2.139, 3.956, -13.251], [2.479, 4.305, -12.982], [-4.432, 4.967, -12.974], [0.071, 2.881, -12.973], [-1.911, 6.424, -12.906], [0.017, 5.616, -10.877], [0.004, 0.032, -10.866], [1.657, 2.79, -10.818], [-1.622, 2.865, -10.817], [-3.239, 5.619, -10.728], [-1.606, 6.563, -10.12], [0.025, 3.754, -10.126], [3.251, 3.774, -10.126], [1.616, 0.943, -10.085], [-3.246, 3.746, -10.09], [0.007, 3.749, -8.154], [3.244, 3.751, -8.154], [-1.61, 6.555, -8.143], [1.615, 0.944, -8.119], [-3.239, 3.739, -8.122], [-3.232, 5.618, -7.507], [-0.003, 5.613, -7.5], [1.626, 2.82, -7.505], [4.854, 2.81, -7.501], [-1.609, 2.813, -7.506], [-3.237, 5.614, -5.534], [-1.616, 2.808, -5.536], [-0.001, 5.611, -5.53], [-0.002, 0.003, -5.53], [1.621, 2.811, -5.535], [1.62, 0.939, -4.903], [-3.237, 3.743, -4.903], [-1.619, 6.548, -4.899], [3.239, 3.745, -4.9], [0.002, 3.742, -4.899], [1.619, 0.935, -2.929], [-3.239, 3.74, -2.929], [-1.619, 6.545, -2.929], [3.239, 3.74, -2.929], [0.0, 3.74, -2.929], [-3.239, 5.61, -2.296], [-1.619, 2.805, -2.296], [0.0, 5.61, -2.296], [0.0, 0.0, -2.296], [1.619, 2.805, -2.296], [-3.239, 5.61, -0.316], [-1.619, 2.805, -0.316], [0.0, 5.61, -0.316], [0.0, 0.0, -0.316], [1.619, 2.805, -0.316], [1.619, 0.935, 0.316], [-3.239, 3.74, 0.316], [-1.619, 6.545, 0.316], [3.239, 3.74, 0.316], [0.0, 3.74, 0.316], [1.619, 0.935, 2.296], [-3.239, 3.74, 2.296], [-1.619, 6.545, 2.296], [3.239, 3.74, 2.296], [0.0, 3.74, 2.296], [-3.239, 5.61, 2.929], [-1.619, 2.805, 2.929], [0.0, 5.61, 2.929], [0.0, 0.0, 2.929], [1.619, 2.805, 2.929], [-3.235, 5.609, 4.901], [-1.618, 2.805, 4.901], [-0.007, 5.605, 4.898], [0.001, -0.011, 4.905], [1.614, 2.8, 4.904], [1.621, 0.927, 5.536], [-3.245, 3.735, 5.53], [-1.618, 6.537, 5.558], [3.238, 3.738, 5.524], [-0.002, 3.741, 5.548], [-3.263, 3.728, 7.492], [3.236, 3.744, 7.49], [-4.849, 6.522, 7.507], [-0.0, 3.755, 7.52], [-1.615, 6.526, 7.535], [1.621, 2.793, 8.116], [-1.631, 8.413, 8.13], [-1.63, 2.812, 8.132], [-3.234, 5.583, 8.166], [0.005, 5.609, 8.215], [1.63, 2.748, 10.071], [-1.676, 2.874, 10.08], [-0.024, 0.027, 10.091], [-3.222, 5.52, 10.136], [0.039, 5.634, 10.209], [3.202, 3.774, 10.705], [0.01, 3.704, 10.711], [-4.853, 6.505, 10.688], [-1.64, 6.563, 10.729], [-3.23, 3.715, 10.939], [-4.572, 5.958, 12.519], [2.908, 4.2, 12.545], [0.108, 3.455, 12.612], [-1.831, 6.819, 12.629], [-3.264, 3.774, 13.225], [-1.2, 2.66, 14.501], [1.465, 4.194, 14.501], [-3.149, 6.005, 14.533], [-5.296, 4.748, 14.522], [1.13, 1.705, 14.377], [-0.841, 5.117, 14.292], [3.711, 2.86, 14.463], [-2.127, 4.35, 16.262], [-2.234, 1.924, 16.717], [2.398, 2.272, 16.463], [-4.276, 5.44, 16.758], [0.481, 5.837, 16.248], [0.162, 3.384, 16.606], [0.0, 0.904, 16.468], [-1.81, 6.818, 16.61], [-3.016, 6.158, 18.885], [-3.26, 3.686, 18.49], [1.374, 4.033, 18.88], [1.204, 1.569, 18.569], [-5.512, 4.721, 18.921], [-0.819, 5.099, 18.407], [-1.002, 2.654, 18.878], [3.626, 3.003, 18.552], [2.408, 2.3, 20.636], [-4.24, 5.444, 21.032], [0.368, 5.794, 20.596], [0.186, 3.334, 21.033], [-0.01, 0.871, 20.672], [-1.862, 6.832, 21.055], [-2.021, 4.394, 20.56], [-2.249, 1.955, 21.016]]}}, {"contact_face": "(100)", "contact_strains_percent": [0.7, -5.9], "area_angstrom2": 72.7, "formula": "Cu36O71Zn116", "electron_barrier_eV": -0.15, "hole_barrier_eV": 2.65, "interface_energy_J_per_m2": 1.15, "rough_electron_barrier_at_the_opposite_face_eV": 0.11, "k_mesh": [4, 2, 1], "largest_force_eV_per_angstrom": 0.05, "relaxation_settled": true, "thickest_mixed_layer_angstrom": 0.0, "contact_atoms": 81, "contact_atoms_over_3.6_angstrom_from_the_semiconductors": 59, "structure_from_the_learned_potential": {"lattice_angstrom": [[-3.239, 5.61, 0.0], [-8.097, -8.415, 0.0], [3.181, 0.551, 37.856]], "species": ["Zn", "Zn", "Zn", "Zn", "Zn", "Zn", "Zn", "Zn", "Zn", "Cu", "Cu", "Cu", "Cu", "Cu", "Cu", "Cu", "Cu", "Zn", "Cu", "Zn", "Zn", "Zn", "Zn", "Zn", "Zn", "Zn", "Zn", "Zn", "O", "O", "O", "O", "Zn", "O", "Zn", "O", "Zn", "Zn", "Zn", "O", "Zn", "Zn", "Zn", "Zn", "O", "O", "O", "O", "O", "Zn", "O", "O", "O", "Zn", "Zn", "Zn", "Zn", "Zn", "Zn", "Zn", "Zn", "Zn", "Zn", "Zn", "Zn", "O", "O", "O", "O", "O", "O", "O", "O", "Zn", "Zn", "Zn", "Zn", "Zn", "Zn", "Zn", "Zn", "O", "O", "O", "O", "O", "O", "O", "O", "Zn", "Zn", "Zn", "Zn", "Zn", "Zn", "Zn", "Zn", "O", "O", "O", "O", "O", "O", "O", "O", "Zn", "Zn", "Zn", "Zn", "Zn", "Zn", "Zn", "Zn", "O", "O", "O", "O", "O", "O", "O", "O", "Zn", "Zn", "Zn", "Zn", "Zn", "Zn", "Zn", "Zn", "O", "O", "O", "O", "O", "O", "O", "O", "Zn", "Zn", "Zn", "Zn", "Zn", "Zn", "Zn", "Zn", "O", "O", "O", "O", "O", "O", "O", "O", "Zn", "Zn", "Zn", "Zn", "Zn", "Zn", "Zn", "Zn", "O", "O", "O", "O", "O", "O", "O", "O", "Zn", "Zn", "Zn", "Zn", "Zn", "Zn", "Zn", "Zn", "Zn", "Cu", "Cu", "Cu", "Cu", "Cu", "Cu", "Cu", "Cu", "Cu", "Zn", "Zn", "Zn", "Zn", "Zn", "Zn", "Zn", "Zn", "Zn", "Cu", "Cu", "Cu", "Cu", "Cu", "Cu", "Cu", "Cu", "Cu", "Zn", "Zn", "Zn", "Zn", "Zn", "Zn", "Zn", "Zn", "Zn", "Cu", "Cu", "Cu", "Cu", "Cu", "Cu", "Cu", "Cu", "Cu"], "cartesian_positions_angstrom": [[-4.519, -4.747, -16.13], [-8.333, -5.72, -15.544], [-5.421, -0.769, -16.155], [-1.544, 0.272, -15.532], [-6.924, -3.328, -15.887], [-9.336, -1.876, -15.623], [-3.794, 2.01, -15.572], [-2.95, -2.19, -15.862], [-10.609, -4.133, -15.337], [-6.181, -5.224, -14.404], [-1.924, 2.313, -13.78], [-7.24, -1.089, -14.61], [-5.9, 1.186, -14.651], [-3.748, -0.311, -14.494], [-7.904, -7.734, -13.768], [-4.949, -2.766, -14.409], [-0.451, -1.739, -12.987], [-7.046, -3.16, -13.167], [-9.481, -3.775, -12.874], [-4.189, 1.482, -12.866], [-8.936, -1.41, -12.785], [-2.886, -2.353, -13.115], [-4.322, -4.685, -12.849], [-5.51, -0.848, -12.867], [-7.853, -5.538, -12.595], [-1.991, 0.08, -12.828], [-11.282, -2.803, -10.966], [-8.108, -3.097, -10.622], [-4.888, -4.654, -10.064], [-4.94, 1.004, -10.027], [-3.314, -1.868, -10.076], [-1.636, 0.938, -10.216], [-9.997, -5.7, -11.122], [-3.24, 3.763, -10.104], [-6.669, -5.505, -10.29], [-9.688, -1.904, -10.1], [-4.905, 2.883, -10.757], [-3.371, 0.005, -10.644], [-4.912, -2.8, -10.84], [-6.538, -1.948, -10.068], [-6.531, -0.048, -10.668], [-9.725, -1.912, -8.095], [-3.225, 3.751, -8.129], [-1.599, 0.962, -8.201], [-6.496, -5.609, -7.568], [-9.687, -5.593, -7.554], [-4.85, 2.842, -7.491], [-3.217, 0.034, -7.536], [-4.851, -2.792, -7.471], [-6.482, -1.893, -8.078], [-6.48, -0.017, -7.492], [-11.36, -2.796, -7.516], [-8.105, -2.842, -7.508], [-3.242, -1.855, -8.077], [-4.869, 0.967, -8.042], [-4.836, -4.648, -8.052], [-8.113, -4.661, -8.291], [-8.104, -2.82, -5.516], [-6.479, -0.004, -5.496], [-4.849, 2.82, -5.502], [-6.49, -5.612, -5.552], [-4.857, -2.799, -5.484], [-3.227, 0.016, -5.536], [-9.706, -5.605, -5.556], [-0.009, 0.005, -5.526], [-9.717, -1.865, -4.926], [-4.873, -4.68, -4.92], [-3.237, -1.852, -4.91], [-8.094, -4.682, -4.915], [-6.488, -1.874, -4.909], [-4.855, 0.939, -4.916], [-3.22, 3.747, -4.917], [-1.618, 0.95, -4.916], [-9.716, -1.87, -2.929], [-4.858, -4.675, -2.929], [-3.239, -1.87, -2.929], [-8.097, -4.675, -2.929], [-6.478, -1.87, -2.929], [-4.858, 0.935, -2.929], [-3.239, 3.74, -2.929], [-1.619, 0.935, -2.929], [-8.097, -2.805, -2.296], [-6.478, 0.0, -2.296], [-4.858, 2.805, -2.296], [-6.478, -5.61, -2.296], [-4.858, -2.805, -2.296], [-3.239, 0.0, -2.296], [-9.716, -5.61, -2.296], [0.0, 0.0, -2.296], [-8.097, -2.805, -0.316], [-6.478, 0.0, -0.316], [-4.858, 2.805, -0.316], [-6.478, -5.61, -0.316], [-4.858, -2.805, -0.316], [-3.239, 0.0, -0.316], [-9.716, -5.61, -0.316], [0.0, 0.0, -0.316], [-9.716, -1.87, 0.316], [-4.858, -4.675, 0.316], [-3.239, -1.87, 0.316], [-8.097, -4.675, 0.316], [-6.478, -1.87, 0.316], [-4.858, 0.935, 0.316], [-3.239, 3.74, 0.316], [-1.619, 0.935, 0.316], [-9.716, -1.87, 2.296], [-4.858, -4.675, 2.296], [-3.239, -1.87, 2.296], [-8.097, -4.675, 2.296], [-6.478, -1.87, 2.296], [-4.858, 0.935, 2.296], [-3.239, 3.74, 2.296], [-1.619, 0.935, 2.296], [-8.097, -2.805, 2.929], [-6.478, 0.0, 2.929], [-4.858, 2.805, 2.929], [-6.478, -5.61, 2.929], [-4.858, -2.805, 2.929], [-3.239, 0.0, 2.929], [-9.716, -5.61, 2.929], [0.0, 0.0, 2.929], [-8.104, -2.812, 4.897], [-6.482, -0.003, 4.895], [-4.849, 2.805, 4.898], [-6.489, -5.615, 4.897], [-4.864, -2.81, 4.893], [-3.234, -0.002, 4.895], [-9.712, -5.616, 4.896], [-0.0, -0.007, 4.901], [-9.718, -1.872, 5.553], [-4.867, -4.68, 5.535], [-3.24, -1.876, 5.526], [-8.102, -4.676, 5.566], [-6.484, -1.874, 5.538], [-4.857, 0.931, 5.528], [-3.227, 3.735, 5.557], [-1.616, 0.934, 5.555], [-4.883, -4.691, 7.49], [-6.492, -1.872, 7.494], [-3.248, -1.89, 7.48], [-4.855, 0.93, 7.483], [-9.718, -1.873, 7.513], [-8.109, -4.676, 7.529], [-1.614, 0.931, 7.517], [-3.201, 3.725, 7.52], [-6.484, 0.006, 8.125], [-4.874, -2.818, 8.134], [-4.85, 2.807, 8.114], [-6.492, -5.617, 8.181], [-3.235, 5.6, 8.164], [-3.241, -0.019, 8.132], [-8.099, -2.803, 8.188], [-9.697, -5.632, 8.24], [-6.487, 0.052, 10.07], [-4.925, -2.85, 10.081], [-4.846, 2.836, 10.058], [-6.538, -5.617, 10.138], [-0.012, -0.011, 10.116], [-3.274, -0.066, 10.076], [-8.097, -2.755, 10.143], [-9.667, -5.651, 10.214], [-4.89, -4.712, 10.773], [-4.84, 0.962, 10.694], [-9.746, -1.878, 10.797], [-3.22, 3.724, 10.749], [-6.451, -1.803, 10.778], [-3.271, -1.95, 10.742], [-1.652, 0.839, 10.844], [-8.064, -4.609, 10.909], [-4.999, -5.079, 12.713], [-4.602, 1.296, 12.606], [-6.074, -1.276, 12.676], [-3.565, -2.515, 12.635], [-9.789, -2.006, 12.766], [-3.087, 3.804, 12.696], [-7.54, -3.792, 12.794], [-2.104, 0.004, 12.676], [-8.853, -6.126, 13.073], [-5.448, -3.103, 14.224], [-4.083, -0.606, 14.157], [-7.875, -1.549, 14.282], [-4.99, 3.418, 14.204], [-6.354, 0.989, 14.222], [-6.832, -5.632, 14.34], [-2.842, 1.814, 14.274], [-9.444, -4.063, 14.361], [-0.332, 0.127, 14.327], [-3.563, -2.619, 15.892], [-8.944, -6.18, 15.819], [-5.887, -1.053, 15.829], [-7.393, -3.569, 15.755], [-2.3, -0.213, 15.924], [-4.566, 1.363, 15.986], [-9.801, -2.06, 15.836], [-4.955, -5.074, 15.83], [-3.239, 3.774, 15.952], [-0.352, 0.273, 17.374], [-9.313, -4.1, 17.242], [-6.957, -5.603, 17.185], [-5.028, 3.397, 17.65], [-2.664, 1.857, 17.537], [-6.423, 0.893, 17.5], [-4.097, -0.71, 17.605], [-7.867, -1.551, 17.224], [-5.515, -3.11, 17.329], [-8.724, -6.026, 18.886], [-9.72, -2.01, 18.845], [-7.451, -3.61, 18.8], [-2.164, -0.081, 19.079], [-2.974, 4.012, 18.993], [-3.759, -2.816, 19.072], [-4.547, 1.299, 19.096], [-5.184, -5.214, 18.886], [-6.141, -1.221, 18.938], [-0.131, 0.506, 20.606], [-9.134, -3.962, 20.582], [-6.938, -5.558, 20.597], [-4.96, 3.418, 20.357], [-2.434, 2.056, 20.525], [-6.63, 0.683, 20.573], [-4.331, -0.836, 20.52], [-7.968, -1.657, 20.585], [-5.753, -3.254, 20.576]]}, "structure_relaxed_in_r2scan": {"lattice_angstrom": [[-3.239, 5.61, 0.0], [-8.097, -8.415, 0.0], [3.191, 0.549, 37.904]], "species": ["Zn", "Zn", "Zn", "Zn", "Zn", "Zn", "Zn", "Zn", "Zn", "Cu", "Cu", "Cu", "Cu", "Cu", "Cu", "Cu", "Cu", "Zn", "Cu", "Zn", "Zn", "Zn", "Zn", "Zn", "Zn", "Zn", "Zn", "Zn", "O", "O", "O", "O", "Zn", "O", "Zn", "O", "Zn", "Zn", "Zn", "O", "Zn", "Zn", "Zn", "Zn", "O", "O", "O", "O", "O", "Zn", "O", "O", "O", "Zn", "Zn", "Zn", "Zn", "Zn", "Zn", "Zn", "Zn", "Zn", "Zn", "Zn", "Zn", "O", "O", "O", "O", "O", "O", "O", "O", "Zn", "Zn", "Zn", "Zn", "Zn", "Zn", "Zn", "Zn", "O", "O", "O", "O", "O", "O", "O", "O", "Zn", "Zn", "Zn", "Zn", "Zn", "Zn", "Zn", "Zn", "O", "O", "O", "O", "O", "O", "O", "O", "Zn", "Zn", "Zn", "Zn", "Zn", "Zn", "Zn", "Zn", "O", "O", "O", "O", "O", "O", "O", "O", "Zn", "Zn", "Zn", "Zn", "Zn", "Zn", "Zn", "Zn", "O", "O", "O", "O", "O", "O", "O", "O", "Zn", "Zn", "Zn", "Zn", "Zn", "Zn", "Zn", "Zn", "O", "O", "O", "O", "O", "O", "O", "O", "Zn", "Zn", "Zn", "Zn", "Zn", "Zn", "Zn", "Zn", "O", "O", "O", "O", "O", "O", "O", "O", "Zn", "Zn", "Zn", "Zn", "Zn", "Zn", "Zn", "Zn", "Zn", "Cu", "Cu", "Cu", "Cu", "Cu", "Cu", "Cu", "Cu", "Cu", "Zn", "Zn", "Zn", "Zn", "Zn", "Zn", "Zn", "Zn", "Zn", "Cu", "Cu", "Cu", "Cu", "Cu", "Cu", "Cu", "Cu", "Cu", "Zn", "Zn", "Zn", "Zn", "Zn", "Zn", "Zn", "Zn", "Zn", "Cu", "Cu", "Cu", "Cu", "Cu", "Cu", "Cu", "Cu", "Cu"], "cartesian_positions_angstrom": [[-4.537, -4.754, -16.139], [-8.312, -5.753, -15.557], [-5.423, -0.797, -16.192], [-1.551, 0.284, -15.538], [-6.91, -3.329, -15.895], [-9.34, -1.871, -15.634], [-3.811, 2.034, -15.591], [-2.988, -2.208, -15.906], [-10.603, -4.131, -15.394], [-6.175, -5.217, -14.39], [-1.925, 2.329, -13.82], [-7.251, -1.091, -14.635], [-5.892, 1.16, -14.692], [-3.766, -0.323, -14.524], [-7.892, -7.746, -13.762], [-4.959, -2.775, -14.368], [-0.446, -1.723, -13.044], [-7.068, -3.142, -13.172], [-9.482, -3.765, -12.895], [-4.18, 1.488, -12.895], [-8.932, -1.386, -12.761], [-2.849, -2.384, -13.183], [-4.293, -4.69, -12.874], [-5.536, -0.824, -12.881], [-7.873, -5.536, -12.637], [-2.011, 0.066, -12.874], [-11.29, -2.794, -10.983], [-8.121, -3.13, -10.642], [-4.913, -4.667, -10.042], [-4.976, 1.005, -10.033], [-3.336, -1.846, -10.101], [-1.65, 0.935, -10.233], [-10.089, -5.743, -11.205], [-3.265, 3.761, -10.136], [-6.684, -5.53, -10.353], [-9.698, -1.933, -10.087], [-4.94, 2.885, -10.801], [-3.408, 0.027, -10.707], [-4.922, -2.824, -10.844], [-6.55, -1.962, -10.079], [-6.568, -0.056, -10.681], [-9.717, -1.913, -8.104], [-3.216, 3.752, -8.173], [-1.597, 0.967, -8.241], [-6.487, -5.624, -7.52], [-9.672, -5.585, -7.57], [-4.85, 2.848, -7.496], [-3.217, 0.041, -7.535], [-4.846, -2.787, -7.468], [-6.485, -1.899, -8.105], [-6.478, -0.021, -7.485], [-11.365, -2.801, -7.518], [-8.1, -2.854, -7.495], [-3.242, -1.847, -8.118], [-4.872, 0.97, -8.071], [-4.847, -4.655, -8.059], [-8.076, -4.668, -8.328], [-8.104, -2.827, -5.526], [-6.478, -0.007, -5.509], [-4.847, 2.823, -5.523], [-6.491, -5.615, -5.542], [-4.853, -2.797, -5.498], [-3.225, 0.019, -5.553], [-9.702, -5.604, -5.587], [-0.012, 0.002, -5.544], [-9.719, -1.875, -4.908], [-4.865, -4.678, -4.904], [-3.232, -1.849, -4.901], [-8.098, -4.688, -4.896], [-6.487, -1.877, -4.896], [-4.855, 0.942, -4.908], [-3.218, 3.742, -4.908], [-1.618, 0.952, -4.906], [-9.716, -1.87, -2.929], [-4.858, -4.675, -2.929], [-3.239, -1.87, -2.929], [-8.097, -4.675, -2.929], [-6.478, -1.87, -2.929], [-4.858, 0.935, -2.929], [-3.239, 3.74, -2.929], [-1.619, 0.935, -2.929], [-8.097, -2.805, -2.296], [-6.478, 0.0, -2.296], [-4.858, 2.805, -2.296], [-6.478, -5.61, -2.296], [-4.858, -2.805, -2.296], [-3.239, 0.0, -2.296], [-9.716, -5.61, -2.296], [0.0, 0.0, -2.296], [-8.097, -2.805, -0.316], [-6.478, 0.0, -0.316], [-4.858, 2.805, -0.316], [-6.478, -5.61, -0.316], [-4.858, -2.805, -0.316], [-3.239, 0.0, -0.316], [-9.716, -5.61, -0.316], [0.0, 0.0, -0.316], [-9.716, -1.87, 0.316], [-4.858, -4.675, 0.316], [-3.239, -1.87, 0.316], [-8.097, -4.675, 0.316], [-6.478, -1.87, 0.316], [-4.858, 0.935, 0.316], [-3.239, 3.74, 0.316], [-1.619, 0.935, 0.316], [-9.716, -1.87, 2.296], [-4.858, -4.675, 2.296], [-3.239, -1.87, 2.296], [-8.097, -4.675, 2.296], [-6.478, -1.87, 2.296], [-4.858, 0.935, 2.296], [-3.239, 3.74, 2.296], [-1.619, 0.935, 2.296], [-8.097, -2.805, 2.929], [-6.478, 0.0, 2.929], [-4.858, 2.805, 2.929], [-6.478, -5.61, 2.929], [-4.858, -2.805, 2.929], [-3.239, 0.0, 2.929], [-9.716, -5.61, 2.929], [0.0, 0.0, 2.929], [-8.103, -2.812, 4.906], [-6.481, -0.002, 4.902], [-4.848, 2.805, 4.906], [-6.492, -5.614, 4.905], [-4.865, -2.809, 4.901], [-3.232, -0.004, 4.904], [-9.71, -5.618, 4.904], [-0.002, -0.008, 4.91], [-9.719, -1.873, 5.537], [-4.869, -4.682, 5.519], [-3.24, -1.879, 5.515], [-8.104, -4.676, 5.559], [-6.484, -1.873, 5.526], [-4.855, 0.931, 5.514], [-3.224, 3.733, 5.546], [-1.616, 0.932, 5.55], [-4.885, -4.692, 7.49], [-6.487, -1.866, 7.5], [-3.246, -1.898, 7.487], [-4.846, 0.934, 7.486], [-9.72, -1.872, 7.513], [-8.112, -4.67, 7.542], [-1.614, 0.928, 7.532], [-3.19, 3.722, 7.526], [-6.48, 0.015, 8.093], [-4.876, -2.822, 8.111], [-4.842, 2.808, 8.092], [-6.494, -5.618, 8.154], [-3.231, 5.595, 8.141], [-3.243, -0.028, 8.112], [-8.099, -2.794, 8.162], [-9.693, -5.636, 8.231], [-6.476, 0.074, 10.058], [-4.932, -2.862, 10.08], [-4.83, 2.842, 10.056], [-6.547, -5.619, 10.133], [-0.01, -0.018, 10.115], [-3.281, -0.088, 10.077], [-8.095, -2.73, 10.14], [-9.654, -5.662, 10.238], [-4.894, -4.73, 10.732], [-4.827, 0.972, 10.66], [-9.755, -1.876, 10.773], [-3.202, 3.721, 10.731], [-6.442, -1.781, 10.718], [-3.274, -1.978, 10.696], [-1.662, 0.815, 10.784], [-8.058, -4.583, 10.841], [-5.007, -5.077, 12.699], [-4.606, 1.277, 12.602], [-6.079, -1.31, 12.657], [-3.547, -2.5, 12.631], [-9.788, -2.015, 12.767], [-3.096, 3.802, 12.702], [-7.561, -3.831, 12.802], [-2.087, 0.04, 12.69], [-8.849, -6.132, 13.135], [-5.452, -3.118, 14.194], [-4.08, -0.611, 14.145], [-7.872, -1.562, 14.272], [-4.993, 3.41, 14.224], [-6.364, 0.969, 14.214], [-6.814, -5.642, 14.346], [-2.859, 1.82, 14.276], [-9.456, -4.061, 14.365], [-0.317, 0.114, 14.343], [-3.59, -2.621, 15.871], [-8.945, -6.2, 15.834], [-5.889, -1.062, 15.817], [-7.382, -3.577, 15.759], [-2.309, -0.214, 15.907], [-4.569, 1.339, 15.972], [-9.793, -2.062, 15.867], [-4.951, -5.076, 15.844], [-3.228, 3.75, 15.961], [-0.365, 0.231, 17.377], [-9.304, -4.122, 17.266], [-6.968, -5.589, 17.205], [-5.04, 3.377, 17.643], [-2.675, 1.841, 17.564], [-6.42, 0.92, 17.502], [-4.098, -0.726, 17.615], [-7.838, -1.576, 17.245], [-5.518, -3.101, 17.356], [-8.719, -6.058, 18.902], [-9.721, -2.022, 18.839], [-7.443, -3.621, 18.833], [-2.162, -0.109, 19.092], [-2.983, 4.002, 19.005], [-3.762, -2.82, 19.087], [-4.556, 1.278, 19.111], [-5.178, -5.226, 18.889], [-6.137, -1.204, 18.958], [-0.126, 0.515, 20.63], [-9.146, -3.956, 20.601], [-6.922, -5.554, 20.623], [-4.964, 3.388, 20.37], [-2.436, 2.039, 20.539], [-6.628, 0.677, 20.589], [-4.327, -0.854, 20.54], [-7.975, -1.675, 20.607], [-5.731, -3.259, 20.602]]}}, {"contact_face": "(210)", "contact_strains_percent": [-0.8, -3.9], "area_angstrom2": 36.3, "formula": "Cu17O36Zn56", "electron_barrier_eV": -0.11, "hole_barrier_eV": 2.61, "interface_energy_J_per_m2": 1.25, "rough_electron_barrier_at_the_opposite_face_eV": 0.35, "k_mesh": [6, 4, 1], "largest_force_eV_per_angstrom": 0.08, "relaxation_settled": true, "thickest_mixed_layer_angstrom": 0.0, "contact_atoms": 37, "contact_atoms_over_3.6_angstrom_from_the_semiconductors": 26, "structure_from_the_learned_potential": {"lattice_angstrom": [[4.858, 2.805, 0.0], [-3.239, 5.61, 0.0], [-0.144, 0.265, 36.874]], "species": ["Zn", "Zn", "Cu", "Cu", "Zn", "Zn", "Cu", "Cu", "Zn", "Zn", "Zn", "Zn", "O", "O", "O", "O", "Zn", "Zn", "Zn", "Zn", "O", "O", "O", "O", "Zn", "Zn", "Zn", "Zn", "Zn", "Zn", "O", "O", "O", "O", "Zn", "Zn", "Zn", "Zn", "O", "O", "O", "O", "Zn", "Zn", "Zn", "Zn", "O", "O", "O", "O", "Zn", "Zn", "Zn", "Zn", "O", "O", "O", "O", "Zn", "Zn", "Zn", "Zn", "O", "O", "O", "O", "Zn", "Zn", "Zn", "Zn", "O", "O", "O", "O", "Zn", "Zn", "Zn", "Zn", "O", "O", "O", "O", "Zn", "Zn", "Cu", "Zn", "Zn", "Cu", "Cu", "Zn", "Zn", "Cu", "Cu", "Zn", "Zn", "Cu", "Cu", "Zn", "Zn", "Cu", "Cu", "Zn", "Zn", "Cu", "Cu", "Zn", "Zn", "Cu", "Cu"], "cartesian_positions_angstrom": [[0.886, 7.088, -15.266], [-1.595, 5.661, -15.263], [1.857, 2.543, -14.622], [-0.561, 1.116, -14.66], [2.205, 4.81, -13.541], [-0.275, 3.353, -13.51], [-0.023, 5.788, -13.348], [-2.444, 4.404, -13.077], [1.042, 1.192, -12.732], [3.418, 2.584, -12.755], [-1.633, 2.851, -10.931], [0.003, 5.641, -10.846], [3.254, 3.787, -10.16], [1.626, 0.96, -10.063], [-0.018, 3.765, -10.162], [1.631, 6.502, -10.07], [1.612, 2.846, -10.712], [-3.195, 5.556, -10.692], [-0.012, 3.756, -8.152], [1.624, 6.53, -8.093], [1.621, 2.834, -7.535], [-0.007, 0.004, -7.524], [0.002, 5.607, -7.497], [3.256, 5.617, -7.507], [1.628, 0.945, -8.072], [3.247, 3.766, -8.139], [-1.614, 2.808, -5.519], [0.0, 5.61, -5.509], [-0.004, 0.004, -5.527], [1.62, 2.816, -5.537], [1.624, 6.55, -4.912], [1.615, 0.946, -4.918], [3.24, 3.743, -4.913], [0.003, 3.741, -4.908], [1.619, 6.545, -2.929], [1.619, 0.935, -2.929], [3.239, 3.74, -2.929], [0.0, 3.74, -2.929], [-1.619, 2.805, -2.296], [0.0, 5.61, -2.296], [0.0, 0.0, -2.296], [1.619, 2.805, -2.296], [-1.619, 2.805, -0.316], [0.0, 5.61, -0.316], [0.0, 0.0, -0.316], [1.619, 2.805, -0.316], [1.619, 6.545, 0.316], [1.619, 0.935, 0.316], [3.239, 3.74, 0.316], [0.0, 3.74, 0.316], [1.619, 6.545, 2.296], [1.619, 0.935, 2.296], [3.239, 3.74, 2.296], [0.0, 3.74, 2.296], [-1.619, 2.805, 2.929], [0.0, 5.61, 2.929], [0.0, 0.0, 2.929], [1.619, 2.805, 2.929], [-1.62, 2.796, 4.903], [0.0, 5.606, 4.908], [-0.001, -0.007, 4.889], [1.616, 2.799, 4.892], [1.624, 6.547, 5.545], [1.61, 0.933, 5.543], [3.238, 3.725, 5.544], [0.002, 3.731, 5.543], [3.238, 3.688, 7.498], [1.583, 0.939, 7.5], [1.637, 6.569, 7.509], [0.016, 3.713, 7.507], [-0.006, 5.614, 8.063], [3.238, 5.571, 8.109], [1.625, 2.79, 8.212], [-0.001, 0.006, 8.239], [-0.043, 5.643, 9.985], [3.235, 5.458, 10.042], [1.628, 2.787, 10.189], [0.013, 0.037, 10.23], [-0.061, 3.747, 10.589], [1.637, 6.504, 10.632], [-1.566, 6.537, 10.874], [3.222, 3.699, 10.966], [-0.573, 4.068, 12.401], [1.609, 6.145, 12.492], [-0.837, 6.6, 12.769], [2.968, 3.579, 13.032], [0.444, 2.095, 13.625], [0.819, 4.585, 14.252], [-1.712, 3.04, 14.286], [0.908, 7.036, 14.763], [-1.561, 5.548, 14.842], [-0.559, 0.973, 15.515], [2.034, 2.452, 15.406], [-0.219, 3.408, 16.243], [2.16, 4.817, 16.321], [-2.464, 4.433, 16.904], [-0.037, 5.828, 16.905], [1.008, 1.265, 17.503], [3.407, 2.638, 17.554], [-1.19, 2.268, 18.256], [1.196, 3.67, 18.284], [-0.987, 4.68, 19.018], [1.444, 6.081, 19.012], [-3.206, 5.732, 19.568], [-0.78, 7.115, 19.581], [0.258, 2.536, 20.262], [2.675, 3.934, 20.25], [-1.911, 3.479, 21.116], [0.513, 4.889, 21.19]]}, "structure_relaxed_in_r2scan": {"lattice_angstrom": [[4.858, 2.805, 0.0], [-3.239, 5.61, 0.0], [-0.069, 0.214, 36.793]], "species": ["Zn", "Zn", "Cu", "Cu", "Zn", "Zn", "Cu", "Cu", "Zn", "Zn", "Zn", "Zn", "O", "O", "O", "O", "Zn", "Zn", "Zn", "Zn", "O", "O", "O", "O", "Zn", "Zn", "Zn", "Zn", "Zn", "Zn", "O", "O", "O", "O", "Zn", "Zn", "Zn", "Zn", "O", "O", "O", "O", "Zn", "Zn", "Zn", "Zn", "O", "O", "O", "O", "Zn", "Zn", "Zn", "Zn", "O", "O", "O", "O", "Zn", "Zn", "Zn", "Zn", "O", "O", "O", "O", "Zn", "Zn", "Zn", "Zn", "O", "O", "O", "O", "Zn", "Zn", "Zn", "Zn", "O", "O", "O", "O", "Zn", "Zn", "Cu", "Zn", "Zn", "Cu", "Cu", "Zn", "Zn", "Cu", "Cu", "Zn", "Zn", "Cu", "Cu", "Zn", "Zn", "Cu", "Cu", "Zn", "Zn", "Cu", "Cu", "Zn", "Zn", "Cu", "Cu"], "cartesian_positions_angstrom": [[0.883, 7.0, -15.312], [-1.585, 5.615, -15.31], [1.901, 2.45, -14.683], [-0.539, 0.968, -14.702], [2.24, 4.71, -13.645], [-0.241, 3.221, -13.619], [-0.003, 5.662, -13.385], [-2.402, 4.299, -13.108], [1.08, 1.118, -12.791], [3.433, 2.433, -12.784], [-1.637, 2.892, -10.932], [-0.016, 5.707, -10.869], [3.232, 3.846, -10.146], [1.612, 0.982, -10.033], [-0.008, 3.81, -10.191], [1.624, 6.551, -10.082], [1.619, 2.853, -10.752], [-3.218, 5.619, -10.733], [-0.012, 3.784, -8.201], [1.619, 6.56, -8.124], [1.609, 2.864, -7.521], [-0.025, 0.028, -7.503], [-0.001, 5.627, -7.491], [3.256, 5.651, -7.503], [1.617, 0.968, -8.076], [3.235, 3.794, -8.161], [-1.614, 2.823, -5.536], [0.0, 5.62, -5.524], [-0.009, 0.016, -5.531], [1.615, 2.831, -5.547], [1.622, 6.56, -4.9], [1.616, 0.957, -4.907], [3.234, 3.759, -4.899], [0.001, 3.754, -4.893], [1.619, 6.545, -2.929], [1.619, 0.935, -2.929], [3.239, 3.74, -2.929], [0.0, 3.74, -2.929], [-1.619, 2.805, -2.296], [0.0, 5.61, -2.296], [0.0, 0.0, -2.296], [1.619, 2.805, -2.296], [-1.619, 2.805, -0.316], [0.0, 5.61, -0.316], [0.0, 0.0, -0.316], [1.619, 2.805, -0.316], [1.619, 6.545, 0.316], [1.619, 0.935, 0.316], [3.239, 3.74, 0.316], [0.0, 3.74, 0.316], [1.619, 6.545, 2.296], [1.619, 0.935, 2.296], [3.239, 3.74, 2.296], [0.0, 3.74, 2.296], [-1.619, 2.805, 2.929], [0.0, 5.61, 2.929], [0.0, 0.0, 2.929], [1.619, 2.805, 2.929], [-1.617, 2.794, 4.912], [0.002, 5.603, 4.92], [-0.0, -0.009, 4.896], [1.616, 2.799, 4.899], [1.626, 6.545, 5.538], [1.61, 0.932, 5.532], [3.239, 3.722, 5.538], [0.003, 3.728, 5.542], [3.237, 3.681, 7.51], [1.58, 0.94, 7.504], [1.642, 6.567, 7.519], [0.013, 3.706, 7.528], [-0.008, 5.614, 8.036], [3.233, 5.561, 8.102], [1.626, 2.783, 8.202], [0.001, 0.002, 8.228], [-0.043, 5.649, 9.971], [3.232, 5.446, 10.058], [1.619, 2.774, 10.212], [0.013, 0.037, 10.249], [-0.066, 3.75, 10.539], [1.635, 6.503, 10.61], [-1.56, 6.522, 10.853], [3.216, 3.68, 10.943], [-0.58, 4.1, 12.372], [1.552, 6.129, 12.484], [-0.867, 6.583, 12.816], [2.959, 3.567, 13.07], [0.441, 2.167, 13.609], [0.706, 4.712, 14.275], [-1.729, 3.051, 14.23], [0.912, 7.115, 14.82], [-1.61, 5.647, 14.963], [-0.601, 1.053, 15.501], [2.009, 2.583, 15.358], [-0.254, 3.454, 16.211], [2.146, 4.894, 16.295], [-2.483, 4.476, 16.955], [-0.028, 5.852, 16.93], [1.012, 1.309, 17.427], [3.381, 2.681, 17.49], [-1.166, 2.273, 18.203], [1.186, 3.68, 18.229], [-0.974, 4.642, 18.985], [1.493, 6.043, 18.989], [-3.192, 5.71, 19.48], [-0.743, 7.07, 19.468], [0.319, 2.454, 20.184], [2.716, 3.87, 20.152], [-1.828, 3.389, 21.035], [0.566, 4.776, 21.077]]}}], "notes_on_the_results": {"notes": ["at electron barriers under 0.37 eV the Fermi level is inside r²SCAN's own conduction band, whose electrons may hold the barrier up", "the search could add or remove atoms at the chemical potentials given, as if from a reservoir, and the interface energy includes what that gained; had the two crystals been their only source, with pure elements left over, the same cells would give 1.19 J/m², or less if those elements reacted in turn"]}, "run_times": ["structure search with the learned potential PET-MAD, 5 runs (109 to 223 atoms): 672 to 974 s each on 16 vCPUs (AMD EPYC).", "r²SCAN relaxation in our DFT code, 4 runs (109 to 223 atoms): 102 to 972 s each on 16 vCPUs (Intel Xeon).", "r²SCAN single point in our DFT code (198 atoms): 2,996 s on 16 vCPUs (Intel Xeon).", "r²SCAN single point in our DFT code, 3 runs (109 to 223 atoms): 235 to 269 s each on 16 vCPUs (Intel Xeon)."]}